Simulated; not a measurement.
{"formula": "NbMn2Pd9", "space_group": "P4/mmm", "property": "magnetic ground state among collinear orders", "method": {"name": "r²SCAN", "program": "dft", "known_error": "On metals of V to Ni other than oxides and halides in our tests, it told rightly whether a magnet has a net moment or is an antiferromagnet in 82 of 96, made strong magnets' net moments 14% too large on average, and gave moments to 13 of 22 that have no magnetic order. Its competing phases and elements may have used any of our builds. Put on one zero, their energies agreed within 0.13 meV per atom in nine of ten, but about one magnetic run in fifty ended in another state."}, "notes": ["The moments are spins alone, and a site's is that within a sphere whose radius is about 0.4 of its atom's shortest bond.", "A label such as Pd3 counts that element's sites, in the structure's order.", "Plain r²SCAN's moments in the antiferromagnetic metals that we tested were about right where the measured ones are large, but 1 to 2 μB too high where those are about 2 μB or less. Plain r²SCAN also gives moments, small or large, to many metals that have no magnetic order."], "caution": "Some of these results are doubtful; see the notes after them.", "values": {"magnetic_order": "antiferromagnetic", "kind_of_order_is_decided_in_this_method": false, "net_moment_μB_per_formula_unit": 0.0, "site_moments_μB": {"Mn": [4.21, -4.21], "Pd3": [0.09, -0.09], "Pd4": [0.05, -0.05]}, "list_of_orders": [{"order": "the ground state's order (spins opposed in all of the Mn–Mn pairs at 3.79 Å, none at 3.92 Å and all at 7.95 Å)", "energy_meV_per_magnetic_atom": -1.1}, {"order": "parallel spins", "energy_meV_per_magnetic_atom": 0}, {"order": "spins opposed in all of the Mn–Mn pairs at 3.79 Å, none at 3.92 Å and none at 7.95 Å", "energy_meV_per_magnetic_atom": 7.1}, {"order": "spins opposed in none of the Mn–Mn pairs at 3.79 Å, none at 3.92 Å and all at 7.95 Å", "energy_meV_per_magnetic_atom": 7.2}]}, "structure": {"cell": {"a": 3.918, "c": 11.745}, "sites": [["Nb", "1a", 0, 0, 0], ["Mn", "2g", 0, 0, 0.3386], ["Pd", "1c", 0.5, 0.5, 0], ["Pd", "2e", 0, 0.5, 0.5], ["Pd", "2h", 0.5, 0.5, 0.3315], ["Pd", "4i", 0, 0.5, 0.1638]], "relaxed_in": "r²SCAN", "starting_structure": "a calculated one from the Alexandria database"}, "ground_state": {"method": "r²SCAN", "program": "dft", "energy_above_hull_meV_per_atom": 14}, "notes_on_the_results": {"notes": ["By their coarse meshes of k-points, the list's energies can be several meV off.", "The magnetic order is undecided, since the lowest states are too close to rank with confidence. One of them has a net moment of 9.1 μB per formula unit, and the values are for another. Spins are opposed in all of the Mn–Mn pairs at 3.79 Å and in none at 3.92 Å. The spins form alternating (001) layers, 3.8 to 8.0 Å apart.", "This is the lowest state found from 13 collinear starts. The list's distances and energies, per Mn, are from rougher runs with fewer k-points, on the structure relaxed from parallel spins. With the full k-points, and relaxed only where that promised a gain, this state lies 2.3 meV per Mn below parallel spins. Relaxing this order promised next to no gain, so its structure is the one to which the parallel start relaxed. The list leaves out further states, from +12.7 up."]}}